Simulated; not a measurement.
{"material": "amorphous Sc₀.₅Si₀.₅O₁.₅N₀.₁₇ on 4H-SiC", "family": "amorphous insulators on GaN and silicon carbide", "design": {"channel": "4H-SiC", "host": "Sc", "guest": "Si", "share": 0.5, "nitrogen": 0.1}, "what": "one periodic stack of amorphous Sc₀.₅Si₀.₅O₁.₅N₀.₁₇ and 4H-SiC(0001), with two interfaces", "formula": "Sc20C120H24N8O70Si140", "method": "Quenched from the melt with the learned potential PET-MAD, and partly relaxed in r²SCAN with the channel's inner planes held. The barriers use this stack's line-up, HSE06 edges for the channel, and dielectric-dependent PBE0 edges for the vibrating glass. The channel is two mirrored halves, whose backs are capped with hydrogen and face each other across a gap.", "check_against_measurements": {"summary": "Barriers for holes were compared with 18 photoemission values from three groups, mostly of simple oxides on GaN. A change of insulator within one group's values was 0.63 eV off, against 1.03 eV for predicting no change, but among the metal oxides alone it was hardly better than predicting no change. Barriers for electrons failed the same check (1.6 eV off, no better than no change), and oxynitrides, the interface's own dipole and the other properties are unchecked.", "properties": {"barrier for holes": {"bar": "missed, with an error in a change of 0.63 eV, where 0.5 was allowed and predicting no change gives 1.03", "least_change_taken_as_resolved": "0.65 eV"}}, "failed": {"barrier for electrons": "an error in a change of 1.63 eV, against a bar of 0.50 and 1.60 for predicting no change"}}, "known_limit": "Against 12 measured cases on GaN and SiC, ten of this method's conduction edges were within about 0.8 eV, as often high as low. MgO's was about 3 eV too low, and that of an oxide of Al and Ti 1.5 eV too high. So a change in the barrier for electrons between insulators was no better than predicting none.", "caveats": ["By our own rule, a cell is partly crystallised if its cations' strongest Bragg peak is over half a perfect crystal's. Glassy ones have 0.15 to 0.4 of it, and some lie between.", "The hybrid's gaps of these glasses can miss those of real films by about 2 eV either way. Silica's is 9.9 eV against a measured 8.9 (Afanas'ev and Stesmans, 2000), and MgO's barriers on GaN are 2.3 eV for holes and 0.1 for electrons, against a measured 1.2 and 2.8 (Supardan and colleagues, 2019)."], "against_photoemission": "This very pair wasn't compared. In the check's SiO₂ on 4H-SiC, the insulator's conduction edge over the channel's valence edge is 0.13 eV above one group's measured value, and the barrier for holes is 0.88 eV above one group's measured value. Nitrogen moves the valence edge, and this design may miss by another amount.", "quench_ps": 13.8, "partly_crystallised": false, "strongest_bragg_peak_of_the_cations": 0.221, "barriers_ev": {"electrons": 0.898, "holes": 2.545}, "r2scan_gap_at_one_k_point_ev": 2.341, "largest_force_left_ev_angstrom": 0.097, "structure_from_learned_potential": {"lattice_angstrom": [[9.228, 5.328, 0.0], [-9.228, 5.328, 0.0], [0.0, 0.0, 45.034]], "sites_fractional": [["Si", 0.9999, 0.499, 0.6095], ["Si", 0.1606, 0.8311, 0.607], ["Si", 0.9999, 0.9989, 0.6086], ["Si", 0.1716, 0.3372, 0.6104], ["Si", 0.3325, 0.6687, 0.6085], ["Si", 0.3394, 0.17, 0.6077], ["Si", 0.5008, 0.5041, 0.6086], ["Si", 0.6646, 0.8341, 0.6104], ["Si", 0.4942, 0.9957, 0.6074], ["Si", 0.6704, 0.343, 0.6105], ["Si", 0.8332, 0.6695, 0.6068], ["Si", 0.8334, 0.1664, 0.6104], ["C", 0.1653, 0.6665, 0.5945], ["C", 0.3305, 0.9997, 0.5939], ["C", 0.1692, 0.1687, 0.5962], ["C", 0.3334, 0.5023, 0.5945], ["C", 0.4998, 0.8338, 0.5944], ["C", 0.5033, 0.3374, 0.5946], ["C", 0.6662, 0.6695, 0.5946], ["C", 0.8329, 0.0005, 0.5958], ["C", 0.6651, 0.1692, 0.5969], ["C", 0.835, 0.5018, 0.5947], ["C", 0.9987, 0.8351, 0.5925], ["C", 0.0012, 0.3321, 0.5957], ["Si", 0.1662, 0.6663, 0.5527], ["Si", 0.3326, 0.9999, 0.5522], ["Si", 0.167, 0.1672, 0.5532], ["Si", 0.333, 0.5003, 0.5528], ["Si", 0.5, 0.8331, 0.5526], ["Si", 0.5011, 0.3342, 0.5527], ["Si", 0.6663, 0.6675, 0.5528], ["Si", 0.833, 0.9998, 0.5533], ["Si", 0.6666, 0.1676, 0.5536], ["Si", 0.8335, 0.4999, 0.5528], ["Si", 0.9996, 0.8337, 0.5518], ["Si", 0.0004, 0.3329, 0.5534], ["C", 0.1667, 0.5, 0.5388], ["C", 0.3333, 0.8333, 0.5388], ["C", 0.1667, 1.0, 0.5388], ["C", 0.3333, 0.3333, 0.5388], ["C", 0.5, 0.6667, 0.5388], ["C", 0.5, 0.1667, 0.5388], ["C", 0.6667, 0.5, 0.5388], ["C", 0.8333, 0.8333, 0.5388], ["C", 0.6667, 1.0, 0.5388], ["C", 0.8333, 0.3333, 0.5388], ["C", 0.0, 0.6667, 0.5388], ["C", 0.0, 0.1667, 0.5388], ["Si", 0.1667, 0.5, 0.4967], ["Si", 0.3333, 0.8333, 0.4967], ["Si", 0.1667, 1.0, 0.4967], ["Si", 0.3333, 0.3333, 0.4967], ["Si", 0.5, 0.6667, 0.4967], ["Si", 0.5, 0.1667, 0.4967], ["Si", 0.6667, 0.5, 0.4967], ["Si", 0.8333, 0.8333, 0.4967], ["Si", 0.6667, 1.0, 0.4967], ["Si", 0.8333, 0.3333, 0.4967], ["Si", 0.0, 0.6667, 0.4967], ["Si", 0.0, 0.1667, 0.4967], ["C", 0.1667, 0.6667, 0.4827], ["C", 0.3333, 0.0, 0.4827], ["C", 0.1667, 0.1667, 0.4827], ["C", 0.3333, 0.5, 0.4827], ["C", 0.5, 0.8333, 0.4827], ["C", 0.5, 0.3333, 0.4827], ["C", 0.6667, 0.6667, 0.4827], ["C", 0.8333, 0.0, 0.4827], ["C", 0.6667, 0.1667, 0.4827], ["C", 0.8333, 0.5, 0.4827], ["C", 0.0, 0.8333, 0.4827], ["C", 0.0, 0.3333, 0.4827], ["Si", 0.1667, 0.6667, 0.4408], ["Si", 0.3333, 0.0, 0.4408], ["Si", 0.1667, 0.1667, 0.4408], ["Si", 0.3333, 0.5, 0.4408], ["Si", 0.5, 0.8333, 0.4408], ["Si", 0.5, 0.3333, 0.4408], ["Si", 0.6667, 0.6667, 0.4408], ["Si", 0.8333, 0.0, 0.4408], ["Si", 0.6667, 0.1667, 0.4408], ["Si", 0.8333, 0.5, 0.4408], ["Si", 0.0, 0.8333, 0.4408], ["Si", 0.0, 0.3333, 0.4408], ["C", 1.0, 0.5, 0.4269], ["C", 0.1667, 0.8333, 0.4269], ["C", 0.0, 0.0, 0.4269], ["C", 0.1667, 0.3333, 0.4269], ["C", 0.3333, 0.6667, 0.4269], ["C", 0.3333, 0.1667, 0.4269], ["C", 0.5, 0.5, 0.4269], ["C", 0.6667, 0.8333, 0.4269], ["C", 0.5, 1.0, 0.4269], ["C", 0.6667, 0.3333, 0.4269], ["C", 0.8333, 0.6667, 0.4269], ["C", 0.8333, 0.1667, 0.4269], ["Si", 1.0, 0.5, 0.3849], ["Si", 0.1667, 0.8333, 0.3849], ["Si", 0.0, 0.0, 0.3849], ["Si", 0.1667, 0.3333, 0.3849], ["Si", 0.3333, 0.6667, 0.3849], ["Si", 0.3333, 0.1667, 0.3849], ["Si", 0.5, 0.5, 0.3849], ["Si", 0.6667, 0.8333, 0.3849], ["Si", 0.5, 1.0, 0.3849], ["Si", 0.6667, 0.3333, 0.3849], ["Si", 0.8333, 0.6667, 0.3849], ["Si", 0.8333, 0.1667, 0.3849], ["C", 0.1667, 0.6667, 0.3709], ["C", 0.3333, 0.0, 0.3709], ["C", 0.1667, 0.1667, 0.3709], ["C", 0.3333, 0.5, 0.3709], ["C", 0.5, 0.8333, 0.3709], ["C", 0.5, 0.3333, 0.3709], ["C", 0.6667, 0.6667, 0.3709], ["C", 0.8333, 0.0, 0.3709], ["C", 0.6667, 0.1667, 0.3709], ["C", 0.8333, 0.5, 0.3709], ["C", 0.0, 0.8333, 0.3709], ["C", 0.0, 0.3333, 0.3709], ["H", 0.1667, 0.6667, 0.3471], ["H", 0.3333, 0.0, 0.3471], ["H", 0.1667, 0.1667, 0.3471], ["H", 0.3333, 0.5, 0.3471], ["H", 0.5, 0.8333, 0.3471], ["H", 0.5, 0.3333, 0.3471], ["H", 0.6667, 0.6667, 0.3471], ["H", 0.8333, 0.0, 0.3471], ["H", 0.6667, 0.1667, 0.3471], ["H", 0.8333, 0.5, 0.3471], ["H", 0.0, 0.8333, 0.3471], ["H", 0.0, 0.3333, 0.3471], ["Si", 0.9998, 0.4978, 0.9982], ["Si", 0.1667, 0.831, 0.002], ["Si", 0.0021, 0.9985, 0.0011], ["Si", 0.1672, 0.3299, 0.9972], ["Si", 0.3356, 0.6687, 0.9978], ["Si", 0.3317, 0.1624, 0.9997], ["Si", 0.4978, 0.4983, 1.0], ["Si", 0.6653, 0.8322, 0.0009], ["Si", 0.501, 0.0011, 0.0003], ["Si", 0.662, 0.3322, 0.0005], ["Si", 0.8339, 0.6662, 0.9996], ["Si", 0.829, 0.1692, 0.9995], ["C", 0.1662, 0.6634, 0.0128], ["C", 0.334, 0.9987, 0.0145], ["C", 0.1666, 0.1652, 0.0141], ["C", 0.3313, 0.4995, 0.0125], ["C", 0.4998, 0.8338, 0.0141], ["C", 0.4955, 0.3315, 0.014], ["C", 0.6659, 0.665, 0.0138], ["C", 0.8344, 0.0016, 0.0126], ["C", 0.6653, 0.1671, 0.0146], ["C", 0.8339, 0.4991, 0.0129], ["C", 0.999, 0.8318, 0.0146], ["C", 0.0004, 0.3323, 0.0125], ["Si", 0.1666, 0.6655, 0.0555], ["Si", 0.3338, 0.0002, 0.0562], ["Si", 0.1669, 0.1668, 0.0558], ["Si", 0.3327, 0.4999, 0.0551], ["Si", 0.4996, 0.8331, 0.0558], ["Si", 0.4987, 0.3329, 0.0559], ["Si", 0.6662, 0.666, 0.0558], ["Si", 0.8338, 0.0007, 0.0556], ["Si", 0.6666, 0.1667, 0.0561], ["Si", 0.8338, 0.4999, 0.0554], ["Si", 0.9997, 0.8332, 0.0563], ["Si", 0.0003, 0.3334, 0.0551], ["C", 0.1667, 0.5, 0.0698], ["C", 0.3333, 0.8333, 0.0698], ["C", 0.1667, 1.0, 0.0698], ["C", 0.3333, 0.3333, 0.0698], ["C", 0.5, 0.6667, 0.0698], ["C", 0.5, 0.1667, 0.0698], ["C", 0.6667, 0.5, 0.0698], ["C", 0.8333, 0.8333, 0.0698], ["C", 0.6667, 1.0, 0.0698], ["C", 0.8333, 0.3333, 0.0698], ["C", 0.0, 0.6667, 0.0698], ["C", 0.0, 0.1667, 0.0698], ["Si", 0.1667, 0.5, 0.1118], ["Si", 0.3333, 0.8333, 0.1118], ["Si", 0.1667, 1.0, 0.1118], ["Si", 0.3333, 0.3333, 0.1118], ["Si", 0.5, 0.6667, 0.1118], ["Si", 0.5, 0.1667, 0.1118], ["Si", 0.6667, 0.5, 0.1118], ["Si", 0.8333, 0.8333, 0.1118], ["Si", 0.6667, 1.0, 0.1118], ["Si", 0.8333, 0.3333, 0.1118], ["Si", 0.0, 0.6667, 0.1118], ["Si", 0.0, 0.1667, 0.1118], ["C", 0.1667, 0.6667, 0.1258], ["C", 0.3333, 0.0, 0.1258], ["C", 0.1667, 0.1667, 0.1258], ["C", 0.3333, 0.5, 0.1258], ["C", 0.5, 0.8333, 0.1258], ["C", 0.5, 0.3333, 0.1258], ["C", 0.6667, 0.6667, 0.1258], ["C", 0.8333, 0.0, 0.1258], ["C", 0.6667, 0.1667, 0.1258], ["C", 0.8333, 0.5, 0.1258], ["C", 0.0, 0.8333, 0.1258], ["C", 0.0, 0.3333, 0.1258], ["Si", 0.1667, 0.6667, 0.1677], ["Si", 0.3333, 0.0, 0.1677], ["Si", 0.1667, 0.1667, 0.1677], ["Si", 0.3333, 0.5, 0.1677], ["Si", 0.5, 0.8333, 0.1677], ["Si", 0.5, 0.3333, 0.1677], ["Si", 0.6667, 0.6667, 0.1677], ["Si", 0.8333, 0.0, 0.1677], ["Si", 0.6667, 0.1667, 0.1677], ["Si", 0.8333, 0.5, 0.1677], ["Si", 0.0, 0.8333, 0.1677], ["Si", 0.0, 0.3333, 0.1677], ["C", 1.0, 0.5, 0.1816], ["C", 0.1667, 0.8333, 0.1816], ["C", 0.0, 0.0, 0.1816], ["C", 0.1667, 0.3333, 0.1816], ["C", 0.3333, 0.6667, 0.1816], ["C", 0.3333, 0.1667, 0.1816], ["C", 0.5, 0.5, 0.1816], ["C", 0.6667, 0.8333, 0.1816], ["C", 0.5, 1.0, 0.1816], ["C", 0.6667, 0.3333, 0.1816], ["C", 0.8333, 0.6667, 0.1816], ["C", 0.8333, 0.1667, 0.1816], ["Si", 1.0, 0.5, 0.2236], ["Si", 0.1667, 0.8333, 0.2236], ["Si", 0.0, 0.0, 0.2236], ["Si", 0.1667, 0.3333, 0.2236], ["Si", 0.3333, 0.6667, 0.2236], ["Si", 0.3333, 0.1667, 0.2236], ["Si", 0.5, 0.5, 0.2236], ["Si", 0.6667, 0.8333, 0.2236], ["Si", 0.5, 1.0, 0.2236], ["Si", 0.6667, 0.3333, 0.2236], ["Si", 0.8333, 0.6667, 0.2236], ["Si", 0.8333, 0.1667, 0.2236], ["C", 0.1667, 0.6667, 0.2376], ["C", 0.3333, 0.0, 0.2376], ["C", 0.1667, 0.1667, 0.2376], ["C", 0.3333, 0.5, 0.2376], ["C", 0.5, 0.8333, 0.2376], ["C", 0.5, 0.3333, 0.2376], ["C", 0.6667, 0.6667, 0.2376], ["C", 0.8333, 0.0, 0.2376], ["C", 0.6667, 0.1667, 0.2376], ["C", 0.8333, 0.5, 0.2376], ["C", 0.0, 0.8333, 0.2376], ["C", 0.0, 0.3333, 0.2376], ["H", 0.1667, 0.6667, 0.2614], ["H", 0.3333, 0.0, 0.2614], ["H", 0.1667, 0.1667, 0.2614], ["H", 0.3333, 0.5, 0.2614], ["H", 0.5, 0.8333, 0.2614], ["H", 0.5, 0.3333, 0.2614], ["H", 0.6667, 0.6667, 0.2614], ["H", 0.8333, 0.0, 0.2614], ["H", 0.6667, 0.1667, 0.2614], ["H", 0.8333, 0.5, 0.2614], ["H", 0.0, 0.8333, 0.2614], ["H", 0.0, 0.3333, 0.2614], ["O", 0.5798, 0.2769, 0.8894], ["O", 0.1436, 0.606, 0.7058], ["O", 0.4166, 0.0975, 0.7363], ["Si", 0.2433, 0.0917, 0.8008], ["Sc", 0.4321, 0.2801, 0.8597], ["Si", 0.1666, 0.9839, 0.9513], ["O", 0.9722, 0.7991, 0.6918], ["O", 0.886, 0.7042, 0.7509], ["Si", 0.3522, 0.764, 0.8621], ["O", 0.004, 0.4914, 0.6453], ["O", 0.798, 0.5538, 0.8011], ["O", 0.0682, 0.8328, 0.8674], ["Sc", 0.4329, 0.2847, 0.743], ["Sc", 0.1173, 0.4726, 0.7845], ["N", 0.8321, 0.1999, 0.8578], ["O", 0.3511, 0.6897, 0.9619], ["O", 0.4577, 0.9734, 0.6436], ["Si", 0.9457, 0.0436, 0.7802], ["O", 0.807, 0.4157, 0.9188], ["N", 0.3151, 0.1408, 0.961], ["O", 0.7692, 0.7717, 0.8526], ["O", 0.0051, 0.3589, 0.9099], ["O", 0.5004, 0.5016, 0.6442], ["N", 0.9454, 0.0874, 0.8967], ["Sc", 0.371, 0.3908, 0.676], ["O", 0.7935, 0.3768, 0.7034], ["O", 0.6144, 0.7679, 0.9094], ["Sc", 0.5132, 0.8455, 0.9383], ["Sc", 0.3264, 0.6729, 0.7313], ["Sc", 0.5852, 0.6583, 0.8721], ["O", 0.6849, 0.3749, 0.6469], ["O", 0.0005, 0.9766, 0.6449], ["O", 0.2618, 0.2714, 0.7176], ["Si", 0.9796, 0.4859, 0.926], ["N", 0.1684, 0.3117, 0.9593], ["O", 0.8193, 0.1732, 0.9625], ["Sc", 0.1622, 0.5088, 0.6707], ["Si", 0.323, 0.9505, 0.7183], ["Sc", 0.117, 0.0667, 0.8775], ["N", 0.6149, 0.27, 0.7731], ["O", 0.644, 0.3208, 0.9651], ["O", 0.0195, 0.996, 0.9627], ["Si", 0.6249, 0.416, 0.7928], ["Si", 0.1355, 0.2966, 0.7312], ["Sc", 0.3398, 0.3195, 0.9383], ["O", 0.8224, 0.523, 0.865], ["O", 0.6381, 0.1046, 0.8146], ["O", 0.5557, 0.3672, 0.8248], ["O", 0.8338, 0.674, 0.9635], ["O", 0.144, 0.9373, 0.9159], ["N", 0.3407, 0.9964, 0.7956], ["O", 0.5472, 0.3908, 0.699], ["O", 0.0618, 0.7371, 0.8005], ["Si", 0.4134, 0.0718, 0.6639], ["Si", 0.9309, 0.634, 0.7771], ["O", 0.6445, 0.5393, 0.9027], ["O", 0.2471, 0.1234, 0.8375], ["Si", 0.8152, 0.1829, 0.8203], ["O", 0.1295, 0.306, 0.8643], ["O", 0.0315, 0.187, 0.7577], ["O", 0.2119, 0.4537, 0.7486], ["O", 0.8485, 0.6882, 0.6427], ["Si", 0.2466, 0.8097, 0.7989], ["Si", 0.2588, 0.458, 0.8515], ["O", 0.1926, 0.3494, 0.6469], ["Sc", 0.7971, 0.3017, 0.7514], ["Si", 0.6518, 0.3431, 0.6824], ["Si", 0.6667, 0.9458, 0.7447], ["Sc", 0.8366, 0.2117, 0.6873], ["O", 0.0373, 0.3033, 0.7038], ["O", 0.321, 0.2338, 0.7809], ["O", 0.264, 0.6975, 0.7772], ["O", 0.3626, 0.5614, 0.6936], ["O", 0.9641, 0.5212, 0.7589], ["Si", 0.9913, 0.8267, 0.6573], ["Si", 0.1424, 0.804, 0.8962], ["O", 0.3687, 0.1753, 0.6446], ["O", 0.405, 0.8653, 0.7057], ["O", 0.5544, 0.9751, 0.7655], ["O", 0.6476, 0.8326, 0.6462], ["Sc", 0.7199, 0.9815, 0.8794], ["O", 0.5125, 0.0082, 0.9636], ["O", 0.282, 0.0018, 0.6871], ["O", 0.4114, 0.4633, 0.8581], ["O", 0.1618, 0.8426, 0.9657], ["O", 0.0682, 0.0011, 0.7916], ["O", 0.309, 0.8399, 0.8895], ["O", 0.6625, 0.8278, 0.9643], ["O", 0.2253, 0.4697, 0.8178], ["Sc", 0.0156, 0.6793, 0.7171], ["O", 0.2889, 0.2189, 0.897], ["O", 0.5005, 0.4974, 0.9627], ["O", 0.3281, 0.6712, 0.6448], ["O", 0.1355, 0.8271, 0.643], ["O", 0.7532, 0.1094, 0.7276], ["Sc", 0.6931, 0.7064, 0.7479], ["O", 0.2707, 0.5923, 0.8713], ["Si", 0.9724, 0.246, 0.8804], ["Sc", 0.6393, 0.1883, 0.9352], ["Sc", 0.4975, 0.7723, 0.6769], ["O", 0.6268, 0.0263, 0.9107], ["O", 0.1859, 0.8359, 0.7373], ["Sc", 0.6726, 0.6609, 0.941], ["O", 0.5676, 0.1649, 0.6818], ["O", 0.8959, 0.0898, 0.811], ["O", 0.8297, 0.1629, 0.6465], ["O", 0.5224, 0.8189, 0.8593], ["O", 0.5783, 0.4971, 0.7676], ["O", 0.0612, 0.6447, 0.9107], ["O", 0.2783, 0.7779, 0.8324], ["Sc", 0.8935, 0.6964, 0.8418], ["Sc", 0.9797, 0.1639, 0.9409], ["N", 0.791, 0.9169, 0.764], ["Si", 0.5292, 0.0869, 0.7863], ["Si", 0.7159, 0.4406, 0.8921], ["O", 0.0044, 0.4958, 0.9612], ["O", 0.894, 0.3158, 0.7953], ["N", 0.5759, 0.7833, 0.726]]}, "structure_after_r2scan": {"lattice_angstrom": [[9.228, 5.328, 0.0], [-9.228, 5.328, 0.0], [0.0, 0.0, 45.034]], "sites_fractional": [["Si", 0.9998, 0.4989, 0.6094], ["Si", 0.1607, 0.8312, 0.6069], ["Si", 0.9993, 0.9982, 0.6085], ["Si", 0.1706, 0.3358, 0.6102], ["Si", 0.3321, 0.668, 0.6085], ["Si", 0.3385, 0.1687, 0.6077], ["Si", 0.5002, 0.503, 0.6089], ["Si", 0.6641, 0.8335, 0.6102], ["Si", 0.4938, 0.9952, 0.6073], ["Si", 0.6699, 0.3416, 0.6104], ["Si", 0.833, 0.6688, 0.6069], ["Si", 0.8331, 0.1661, 0.6104], ["C", 0.1654, 0.6665, 0.5946], ["C", 0.3303, 0.9994, 0.5938], ["C", 0.1687, 0.1676, 0.5963], ["C", 0.3331, 0.5015, 0.5947], ["C", 0.4994, 0.8332, 0.5944], ["C", 0.5027, 0.3365, 0.5949], ["C", 0.6657, 0.6684, 0.5948], ["C", 0.8325, 0.0001, 0.5959], ["C", 0.6648, 0.1683, 0.597], ["C", 0.8344, 0.5011, 0.5949], ["C", 0.9983, 0.8345, 0.5925], ["C", 0.0007, 0.3318, 0.5958], ["Si", 0.1662, 0.6662, 0.5527], ["Si", 0.3324, 0.9997, 0.5522], ["Si", 0.1669, 0.167, 0.5532], ["Si", 0.333, 0.5002, 0.5529], ["Si", 0.4999, 0.8329, 0.5527], ["Si", 0.501, 0.3342, 0.5529], ["Si", 0.6662, 0.6673, 0.5529], ["Si", 0.833, 0.9997, 0.5533], ["Si", 0.6665, 0.1675, 0.5535], ["Si", 0.8335, 0.4998, 0.5529], ["Si", 0.9995, 0.8335, 0.5518], ["Si", 0.0004, 0.3329, 0.5534], ["C", 0.1667, 0.5, 0.5388], ["C", 0.3333, 0.8333, 0.5388], ["C", 0.1667, 1.0, 0.5388], ["C", 0.3333, 0.3333, 0.5388], ["C", 0.5, 0.6667, 0.5388], ["C", 0.5, 0.1667, 0.5388], ["C", 0.6667, 0.5, 0.5388], ["C", 0.8333, 0.8333, 0.5388], ["C", 0.6667, 1.0, 0.5388], ["C", 0.8333, 0.3333, 0.5388], ["C", 0.0, 0.6667, 0.5388], ["C", 0.0, 0.1667, 0.5388], ["Si", 0.1667, 0.5, 0.4967], ["Si", 0.3333, 0.8333, 0.4967], ["Si", 0.1667, 1.0, 0.4967], ["Si", 0.3333, 0.3333, 0.4967], ["Si", 0.5, 0.6667, 0.4967], ["Si", 0.5, 0.1667, 0.4967], ["Si", 0.6667, 0.5, 0.4967], ["Si", 0.8333, 0.8333, 0.4967], ["Si", 0.6667, 1.0, 0.4967], ["Si", 0.8333, 0.3333, 0.4967], ["Si", 0.0, 0.6667, 0.4967], ["Si", 0.0, 0.1667, 0.4967], ["C", 0.1667, 0.6667, 0.4827], ["C", 0.3333, 0.0, 0.4827], ["C", 0.1667, 0.1667, 0.4827], ["C", 0.3333, 0.5, 0.4827], ["C", 0.5, 0.8333, 0.4827], ["C", 0.5, 0.3333, 0.4827], ["C", 0.6667, 0.6667, 0.4827], ["C", 0.8333, 0.0, 0.4827], ["C", 0.6667, 0.1667, 0.4827], ["C", 0.8333, 0.5, 0.4827], ["C", 0.0, 0.8333, 0.4827], ["C", 0.0, 0.3333, 0.4827], ["Si", 0.1667, 0.6667, 0.4408], ["Si", 0.3333, 0.0, 0.4408], ["Si", 0.1667, 0.1667, 0.4408], ["Si", 0.3333, 0.5, 0.4408], ["Si", 0.5, 0.8333, 0.4408], ["Si", 0.5, 0.3333, 0.4408], ["Si", 0.6667, 0.6667, 0.4408], ["Si", 0.8333, 0.0, 0.4408], ["Si", 0.6667, 0.1667, 0.4408], ["Si", 0.8333, 0.5, 0.4408], ["Si", 0.0, 0.8333, 0.4408], ["Si", 0.0, 0.3333, 0.4408], ["C", 1.0, 0.5, 0.4269], ["C", 0.1667, 0.8333, 0.4269], ["C", 0.0, 0.0, 0.4269], ["C", 0.1667, 0.3333, 0.4269], ["C", 0.3333, 0.6667, 0.4269], ["C", 0.3333, 0.1667, 0.4269], ["C", 0.5, 0.5, 0.4269], ["C", 0.6667, 0.8333, 0.4269], ["C", 0.5, 1.0, 0.4269], ["C", 0.6667, 0.3333, 0.4269], ["C", 0.8333, 0.6667, 0.4269], ["C", 0.8333, 0.1667, 0.4269], ["Si", 1.0, 0.5, 0.3849], ["Si", 0.1667, 0.8333, 0.3849], ["Si", 0.0, 0.0, 0.3849], ["Si", 0.1667, 0.3333, 0.3849], ["Si", 0.3333, 0.6667, 0.3849], ["Si", 0.3333, 0.1667, 0.3849], ["Si", 0.5, 0.5, 0.3849], ["Si", 0.6667, 0.8333, 0.3849], ["Si", 0.5, 1.0, 0.3849], ["Si", 0.6667, 0.3333, 0.3849], ["Si", 0.8333, 0.6667, 0.3849], ["Si", 0.8333, 0.1667, 0.3849], ["C", 0.1667, 0.6667, 0.3709], ["C", 0.3333, 0.0, 0.3709], ["C", 0.1667, 0.1667, 0.3709], ["C", 0.3333, 0.5, 0.3709], ["C", 0.5, 0.8333, 0.3709], ["C", 0.5, 0.3333, 0.3709], ["C", 0.6667, 0.6667, 0.3709], ["C", 0.8333, 0.0, 0.3709], ["C", 0.6667, 0.1667, 0.3709], ["C", 0.8333, 0.5, 0.3709], ["C", 0.0, 0.8333, 0.3709], ["C", 0.0, 0.3333, 0.3709], ["H", 0.1667, 0.6667, 0.3471], ["H", 0.3333, 0.0, 0.3471], ["H", 0.1667, 0.1667, 0.3471], ["H", 0.3333, 0.5, 0.3471], ["H", 0.5, 0.8333, 0.3471], ["H", 0.5, 0.3333, 0.3471], ["H", 0.6667, 0.6667, 0.3471], ["H", 0.8333, 0.0, 0.3471], ["H", 0.6667, 0.1667, 0.3471], ["H", 0.8333, 0.5, 0.3471], ["H", 0.0, 0.8333, 0.3471], ["H", 0.0, 0.3333, 0.3471], ["Si", 0.0006, 0.4977, 0.9984], ["Si", 0.1671, 0.8305, 0.0021], ["Si", 0.003, 0.9979, 0.0012], ["Si", 0.1684, 0.3299, 0.9973], ["Si", 0.3361, 0.6685, 0.9979], ["Si", 0.3322, 0.1618, 0.9997], ["Si", 0.4986, 0.4984, 0.9999], ["Si", 0.6662, 0.8318, 0.0009], ["Si", 0.5016, 0.0003, 0.0005], ["Si", 0.6626, 0.332, 0.0005], ["Si", 0.8349, 0.666, 0.9996], ["Si", 0.8296, 0.1688, 0.9997], ["C", 0.1667, 0.6633, 0.0129], ["C", 0.3347, 0.998, 0.0145], ["C", 0.1671, 0.165, 0.0142], ["C", 0.3324, 0.4997, 0.0125], ["C", 0.5008, 0.8334, 0.0141], ["C", 0.4965, 0.3317, 0.0139], ["C", 0.6667, 0.6648, 0.0138], ["C", 0.8352, 0.0012, 0.0125], ["C", 0.6659, 0.167, 0.0146], ["C", 0.8344, 0.4987, 0.0129], ["C", 0.9998, 0.8315, 0.0147], ["C", 0.001, 0.3323, 0.0124], ["Si", 0.1667, 0.6655, 0.0555], ["Si", 0.3339, 0.0001, 0.0562], ["Si", 0.167, 0.1668, 0.0558], ["Si", 0.3327, 0.4998, 0.0551], ["Si", 0.4997, 0.833, 0.0558], ["Si", 0.4987, 0.3327, 0.0558], ["Si", 0.6662, 0.6658, 0.0558], ["Si", 0.834, 0.0007, 0.0556], ["Si", 0.6667, 0.1667, 0.0561], ["Si", 0.8338, 0.4997, 0.0554], ["Si", 0.9997, 0.833, 0.0563], ["Si", 0.0005, 0.3333, 0.0551], ["C", 0.1667, 0.5, 0.0698], ["C", 0.3333, 0.8333, 0.0698], ["C", 0.1667, 1.0, 0.0698], ["C", 0.3333, 0.3333, 0.0698], ["C", 0.5, 0.6667, 0.0698], ["C", 0.5, 0.1667, 0.0698], ["C", 0.6667, 0.5, 0.0698], ["C", 0.8333, 0.8333, 0.0698], ["C", 0.6667, 1.0, 0.0698], ["C", 0.8333, 0.3333, 0.0698], ["C", 0.0, 0.6667, 0.0698], ["C", 0.0, 0.1667, 0.0698], ["Si", 0.1667, 0.5, 0.1118], ["Si", 0.3333, 0.8333, 0.1118], ["Si", 0.1667, 1.0, 0.1118], ["Si", 0.3333, 0.3333, 0.1118], ["Si", 0.5, 0.6667, 0.1118], ["Si", 0.5, 0.1667, 0.1118], ["Si", 0.6667, 0.5, 0.1118], ["Si", 0.8333, 0.8333, 0.1118], ["Si", 0.6667, 1.0, 0.1118], ["Si", 0.8333, 0.3333, 0.1118], ["Si", 0.0, 0.6667, 0.1118], ["Si", 0.0, 0.1667, 0.1118], ["C", 0.1667, 0.6667, 0.1258], ["C", 0.3333, 0.0, 0.1258], ["C", 0.1667, 0.1667, 0.1258], ["C", 0.3333, 0.5, 0.1258], ["C", 0.5, 0.8333, 0.1258], ["C", 0.5, 0.3333, 0.1258], ["C", 0.6667, 0.6667, 0.1258], ["C", 0.8333, 0.0, 0.1258], ["C", 0.6667, 0.1667, 0.1258], ["C", 0.8333, 0.5, 0.1258], ["C", 0.0, 0.8333, 0.1258], ["C", 0.0, 0.3333, 0.1258], ["Si", 0.1667, 0.6667, 0.1677], ["Si", 0.3333, 0.0, 0.1677], ["Si", 0.1667, 0.1667, 0.1677], ["Si", 0.3333, 0.5, 0.1677], ["Si", 0.5, 0.8333, 0.1677], ["Si", 0.5, 0.3333, 0.1677], ["Si", 0.6667, 0.6667, 0.1677], ["Si", 0.8333, 0.0, 0.1677], ["Si", 0.6667, 0.1667, 0.1677], ["Si", 0.8333, 0.5, 0.1677], ["Si", 0.0, 0.8333, 0.1677], ["Si", 0.0, 0.3333, 0.1677], ["C", 1.0, 0.5, 0.1816], ["C", 0.1667, 0.8333, 0.1816], ["C", 0.0, 0.0, 0.1816], ["C", 0.1667, 0.3333, 0.1816], ["C", 0.3333, 0.6667, 0.1816], ["C", 0.3333, 0.1667, 0.1816], ["C", 0.5, 0.5, 0.1816], ["C", 0.6667, 0.8333, 0.1816], ["C", 0.5, 1.0, 0.1816], ["C", 0.6667, 0.3333, 0.1816], ["C", 0.8333, 0.6667, 0.1816], ["C", 0.8333, 0.1667, 0.1816], ["Si", 1.0, 0.5, 0.2236], ["Si", 0.1667, 0.8333, 0.2236], ["Si", 0.0, 0.0, 0.2236], ["Si", 0.1667, 0.3333, 0.2236], ["Si", 0.3333, 0.6667, 0.2236], ["Si", 0.3333, 0.1667, 0.2236], ["Si", 0.5, 0.5, 0.2236], ["Si", 0.6667, 0.8333, 0.2236], ["Si", 0.5, 1.0, 0.2236], ["Si", 0.6667, 0.3333, 0.2236], ["Si", 0.8333, 0.6667, 0.2236], ["Si", 0.8333, 0.1667, 0.2236], ["C", 0.1667, 0.6667, 0.2376], ["C", 0.3333, 0.0, 0.2376], ["C", 0.1667, 0.1667, 0.2376], ["C", 0.3333, 0.5, 0.2376], ["C", 0.5, 0.8333, 0.2376], ["C", 0.5, 0.3333, 0.2376], ["C", 0.6667, 0.6667, 0.2376], ["C", 0.8333, 0.0, 0.2376], ["C", 0.6667, 0.1667, 0.2376], ["C", 0.8333, 0.5, 0.2376], ["C", 0.0, 0.8333, 0.2376], ["C", 0.0, 0.3333, 0.2376], ["H", 0.1667, 0.6667, 0.2614], ["H", 0.3333, 0.0, 0.2614], ["H", 0.1667, 0.1667, 0.2614], ["H", 0.3333, 0.5, 0.2614], ["H", 0.5, 0.8333, 0.2614], ["H", 0.5, 0.3333, 0.2614], ["H", 0.6667, 0.6667, 0.2614], ["H", 0.8333, 0.0, 0.2614], ["H", 0.6667, 0.1667, 0.2614], ["H", 0.8333, 0.5, 0.2614], ["H", 0.0, 0.8333, 0.2614], ["H", 0.0, 0.3333, 0.2614], ["O", 0.5794, 0.2754, 0.8903], ["O", 0.1412, 0.6004, 0.7061], ["O", 0.42, 0.0914, 0.7369], ["Si", 0.2437, 0.0859, 0.8015], ["Sc", 0.432, 0.2756, 0.8604], ["Si", 0.1684, 0.9834, 0.9514], ["O", 0.9744, 0.8005, 0.6919], ["O", 0.8847, 0.6959, 0.7509], ["Si", 0.3512, 0.7591, 0.8623], ["O", 0.0047, 0.4928, 0.6454], ["O", 0.7986, 0.5462, 0.8013], ["O", 0.0667, 0.8292, 0.8677], ["Sc", 0.4311, 0.277, 0.7431], ["Sc", 0.1179, 0.4663, 0.7851], ["N", 0.8333, 0.1998, 0.8581], ["O", 0.3519, 0.6884, 0.962], ["O", 0.4559, 0.9711, 0.6435], ["Si", 0.9458, 0.0378, 0.7811], ["O", 0.8091, 0.4145, 0.9192], ["N", 0.3161, 0.1402, 0.961], ["O", 0.7701, 0.7639, 0.8516], ["O", 0.0074, 0.359, 0.91], ["O", 0.4978, 0.5007, 0.6447], ["N", 0.9443, 0.0852, 0.897], ["Sc", 0.3674, 0.3835, 0.6756], ["O", 0.7911, 0.369, 0.7039], ["O", 0.6154, 0.7662, 0.9093], ["Sc", 0.5139, 0.8425, 0.9385], ["Sc", 0.3246, 0.6644, 0.7311], ["Sc", 0.5885, 0.6564, 0.8721], ["O", 0.6832, 0.3709, 0.6472], ["O", 0.9999, 0.9762, 0.645], ["O", 0.2604, 0.2659, 0.7182], ["Si", 0.9816, 0.4851, 0.9263], ["N", 0.1702, 0.3107, 0.9593], ["O", 0.82, 0.1716, 0.9625], ["Sc", 0.1605, 0.5055, 0.6704], ["Si", 0.325, 0.9449, 0.7186], ["Sc", 0.116, 0.0641, 0.8775], ["N", 0.6153, 0.2633, 0.774], ["O", 0.644, 0.3199, 0.9651], ["O", 0.0207, 0.9946, 0.9626], ["Si", 0.6246, 0.4088, 0.7935], ["Si", 0.1329, 0.2892, 0.7316], ["Sc", 0.3425, 0.3191, 0.9383], ["O", 0.824, 0.5169, 0.8652], ["O", 0.6378, 0.0996, 0.8155], ["O", 0.5556, 0.3637, 0.8256], ["O", 0.835, 0.6737, 0.9636], ["O", 0.1462, 0.9365, 0.9161], ["N", 0.3402, 0.99, 0.7963], ["O", 0.546, 0.3847, 0.6994], ["O", 0.0616, 0.7304, 0.8005], ["Si", 0.4114, 0.0679, 0.6639], ["Si", 0.931, 0.6264, 0.7771], ["O", 0.6495, 0.5399, 0.9028], ["O", 0.2485, 0.1188, 0.8383], ["Si", 0.8151, 0.1796, 0.8206], ["O", 0.1295, 0.3023, 0.8646], ["O", 0.0314, 0.1803, 0.7585], ["O", 0.2094, 0.4465, 0.7489], ["O", 0.8493, 0.688, 0.6429], ["Si", 0.2465, 0.8031, 0.7989], ["Si", 0.2605, 0.4549, 0.8521], ["O", 0.1903, 0.3464, 0.647], ["Sc", 0.7972, 0.2957, 0.7515], ["Si", 0.6506, 0.3377, 0.6826], ["Si", 0.6668, 0.9394, 0.7457], ["Sc", 0.8325, 0.2023, 0.6875], ["O", 0.0325, 0.295, 0.7047], ["O", 0.3223, 0.2276, 0.7815], ["O", 0.2643, 0.6909, 0.7774], ["O", 0.359, 0.5542, 0.694], ["O", 0.9655, 0.5147, 0.7591], ["Si", 0.992, 0.8271, 0.6572], ["Si", 0.1434, 0.8028, 0.8962], ["O", 0.3664, 0.1717, 0.6449], ["O", 0.4038, 0.857, 0.7058], ["O", 0.5542, 0.9671, 0.7667], ["O", 0.6475, 0.8323, 0.6463], ["Sc", 0.7164, 0.9813, 0.879], ["O", 0.5139, 0.0058, 0.9638], ["O", 0.2835, 0.9981, 0.6879], ["O", 0.4124, 0.4603, 0.8594], ["O", 0.1628, 0.8421, 0.9658], ["O", 0.0678, 0.9956, 0.793], ["O", 0.3093, 0.8382, 0.8892], ["O", 0.6638, 0.8268, 0.9643], ["O", 0.2296, 0.4669, 0.8183], ["Sc", 0.0168, 0.6787, 0.7168], ["O", 0.2863, 0.2159, 0.8976], ["O", 0.5014, 0.4968, 0.9626], ["O", 0.3276, 0.6682, 0.6451], ["O", 0.1366, 0.8288, 0.6431], ["O", 0.7514, 0.1024, 0.7286], ["Sc", 0.6922, 0.6998, 0.7488], ["O", 0.2705, 0.5883, 0.872], ["Si", 0.9729, 0.2444, 0.8807], ["Sc", 0.6422, 0.1854, 0.9363], ["Sc", 0.4963, 0.7631, 0.6763], ["O", 0.6243, 0.0235, 0.9106], ["O", 0.1865, 0.8324, 0.7376], ["Sc", 0.6749, 0.6607, 0.941], ["O", 0.5662, 0.1599, 0.6819], ["O", 0.8939, 0.0845, 0.8117], ["O", 0.8312, 0.1635, 0.6466], ["O", 0.5217, 0.8149, 0.8592], ["O", 0.5781, 0.4893, 0.7681], ["O", 0.0626, 0.6442, 0.9111], ["O", 0.2747, 0.7688, 0.8327], ["Sc", 0.8954, 0.6899, 0.8415], ["Sc", 0.981, 0.1625, 0.9413], ["N", 0.7917, 0.9101, 0.7647], ["Si", 0.5287, 0.0803, 0.7869], ["Si", 0.7175, 0.4378, 0.8925], ["O", 0.0062, 0.4944, 0.9614], ["O", 0.8941, 0.3108, 0.7956], ["N", 0.577, 0.7771, 0.7269]]}, "definitions": "The barrier for holes is the channel's valence edge less the insulator's, and that for electrons is the insulator's conduction edge less the channel's. By our own rule, the glass's valence edge passes over one filled level for every 20 anions, which in oxides usually puts it 0.2 to 0.7 eV under the highest, and with nitrogen can put it further. Its conduction edge passes over up to as many empty levels that are spread over fewer than ten atoms.", "run_times": ["r²SCAN and HSE06 on the channel's crystal (8 atoms): 8 s on 16 vCPUs (Intel Xeon).", "melt, quench and vibrations of the glass with PET-MAD, 6 runs (112 atoms): 2,454 to 2,756 s each on 4 vCPUs (AMD EPYC).", "r²SCAN relaxation of the glass in the DFT code, 6 runs (112 atoms): 258 to 457 s each on 16 vCPUs (Intel Xeon).", "levels of the glass in the DFT code, once with HSE06 and twice with dielectric-dependent PBE0, 6 runs (112 atoms): 338 to 766 s each on 16 vCPUs (Intel Xeon).", "melt and quench of the insulator on the channel with PET-MAD, 10 runs (286 atoms): 580 to 1,514 s each on 16 vCPUs (AMD EPYC, Intel Xeon).", "r²SCAN relaxation of the stack in the DFT code, 10 runs (382 atoms): 245 to 644 s each on 16 vCPUs (Intel Xeon)."]}